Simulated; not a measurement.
{"formula": "NbS2", "space_group": "P6_3mc", "property": "relaxed structure and formation energy", "method": {"name": "r²SCAN+rVV10", "program": "dft", "known_error": "On layered crystals in our tests, it missed measured formation enthalpies by 0.08 eV per atom and volumes by 1.9% on average. Its competing phases and elements may have used any of our builds. Put on one zero, their energies agreed within 0.13 meV per atom in nine of ten, but about one magnetic run in fifty ended in another state."}, "notes": ["A learned potential took the relaxation's first steps, and DFT finished it. No distortion of lower symmetry was looked for, except any that an order of spins or orbitals brings, so the crystal may be unstable against one.", "The hull is built from a list of measured and predicted phases of these elements, in the same method. Most of those were relaxed by a learned potential and then loosely by DFT, which in a few left the potential's cell as it was.", "In our tests the cohesive energies of 22 transition metals missed by 0.4 eV per atom on average, and a compound carries its elements' errors in proportion.", "The states at the Fermi level are averaged over about 0.1 eV.", "A label such as Nb1 counts that element's sites, in the structure's order.", "The formation energy is relative to bcc Nb and orthorhombic S₈.", "r²SCAN+rVV10 can give a metal moments that are too large, or that the real one lacks, and can choose the wrong order."], "caution": "Some of these results are doubtful; see the notes after them.", "structure": {"cell": {"a": 3.344, "c": 24.356}, "sites": [["Nb", "2b", "1/3", "2/3", 0], ["Nb", "2b", "1/3", "2/3", 0.2485], ["S", "2a", 0, 0, 0.0638], ["S", "2a", 0, 0, 0.4358], ["S", "2b", "1/3", "2/3", 0.6846], ["S", "2b", "1/3", "2/3", 0.8126]], "relaxed_in": "r²SCAN+rVV10", "before_relaxation": {"source": "a calculated one from the Alexandria database", "space_group": "C222_1", "cell": {"a": 3.356, "b": 5.811, "c": 26.89}, "sites": [["Nb", "8c", 0.2422, 0.001, 0.1233], ["S", "8c", 0.2422, 0.3323, 0.8183], ["S", "8c", 0.2422, 0.3323, 0.935]]}}, "values": {"formation_energy_eV_per_atom": -1.224, "energy_above_hull_meV_per_atom": 0, "cohesive_energy_eV_per_atom": 5.53, "band_gap_eV": 0.0, "states_at_fermi_level_per_eV_per_atom": 0.49, "unenhanced_sommerfeld_coefficient_mJ_per_K2_per_mol_of_atoms": 1.15, "density_g_per_cm3": 4.42, "volume_Å3_per_atom": 19.66, "magnetic_order": "ferromagnetic", "kind_of_order_is_decided_in_this_method": false, "net_moment_μB_per_formula_unit": 0.83, "dimensions_of_bonding": 2, "is_polar": true, "nearest_neighbours_Å": {"Nb–S": 2.48}, "neighbours": {"Nb1": "6 S at 2.48 Å and 6 Nb at 3.34 Å [NbS₆ trigonal prism]", "Nb2": "6 S at 2.48 Å and 6 Nb at 3.34 Å [NbS₆ trigonal prism]", "S1": "3 Nb at 2.48 Å", "S2": "3 Nb at 2.48 Å", "S3": "3 Nb at 2.48 Å", "S4": "3 Nb at 2.48 Å"}, "lowest_mixture_of_other_formulas": [{"formula": "Nb25S48", "space_group": "Cm", "share_of_atoms": 0.901, "formation_energy_eV_per_atom": -1.252, "structure_is_from": "the Materials Project"}, {"formula": "NbS3", "space_group": "P2_1/m", "share_of_atoms": 0.099, "formation_energy_eV_per_atom": -0.973, "structure_is_from": "the Materials Project"}], "energy_above_that_mixture_meV_per_atom": 0}, "measured": ["Measured on NbS2 (2H, P63/mmc): Sommerfeld coefficient 6 mJ/(K²·mol of atoms) (approximate value).", "Measured on NbS2 (P63/mmc): band gap 0 eV (a metal, no gap).", "Measured on NbS2 (phase not stated): band gap 0 eV (a metal, no gap).", "Measured on NbS2 (phase not stated): cohesive energy 5.68 eV per atom.", "Measured on NbS2 (rhombohedral, R3m): density 4.4 g/cm³ (298 K).", "Measured on NbS2 (phase not stated): density 4.4 g/cm³.", "Measured on NbS2 (phase not stated): formation enthalpy -356 kJ/mol (298.15 K)."], "notes_on_the_results": {"notes": ["The crystal's relaxation moved far from the starting structure.", "The crystal's relaxation began in space group C222_1 with 12 atoms in the primitive cell, and didn't keep that symmetry, though it ended within 0.03 Å of some that it had lacked.", "Through its 6 S, each Nb shares edges with 6 Nb.", "The strongest bonds, judged by their lengths, form layers, and the shortest contact between those is S–S at 3.52 Å.", "Another structure of this formula, one from the Materials Project in space group P6_3/mmc, lies 1 meV per atom below the crystal, which counts as a tie, and has nearly the same volume.", "The magnetic order is undecided, since the lowest states are too close to rank with confidence."]}, "run_times": {"relaxation_and_ground_state": ["The learned potential PET-MAD, first guess at the structure, which DFT may not use (12 atoms): 15 s on 4 vCPUs (AMD EPYC).", "r²SCAN+rVV10 single point, 2 runs (12 atoms): 14 s (144 k-points, light settings) and 17 s (49 k-points, spin-polarised) on 4 vCPUs (AMD EPYC).", "r²SCAN+rVV10 single point, 23 runs (spin-polarised, light settings): from 8 s (12 atoms, 128 k-points) to 34 s (24 atoms, 96 k-points) on 16 vCPUs (AMD EPYC), summing to 6.8 min.", "r²SCAN+rVV10 relaxation, 13 runs (12 atoms): from 21 s (200 k-points, 7 steps) to 85 s (200 k-points, spin-polarised, 8 steps) on 16 vCPUs (AMD EPYC), summing to 11 min.", "r²SCAN+rVV10 single point with band energies, 3 runs (12 atoms, 450 k-points, spin-polarised): from 55 s (bands at 75 k-points) to 1.7 min (bands at 542 k-points) on 16 vCPUs (AMD EPYC), summing to 3.7 min.", "Together these used 5.8 vCPU-hours."]}}